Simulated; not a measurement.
{"formula": "RbKCaCl4", "space_group": "I4mm", "property": "refractive index and optical absorption", "method": {"name": "r²SCAN+rVV10 by independent particles, moved to HSE06's gap, without excitons, local fields, phonons or spin–orbit coupling", "program": "dft", "known_error": "In our tests on 54 crystals with direct gaps over 1.2 eV, it missed the refractive index measured below the gap by 3% on average, while Abbe numbers were about a quarter too high, and absorption near the edge was often only half the measured."}, "notes": ["The onsets rest on HSE06's gap, which is too narrow in such halides, and leave out excitons, which lower a real edge and so take back part of that error. In our tests on five, that gap lay from 1.5 eV under the measured edge of absorption to 0.3 above it.", "The remaining notes are on the crystal's structure and ground state.", "The gap of a halide in r²SCAN+rVV10 is typically 25 to 35% too narrow, by our tests."], "values": {"refractive_index_at_long_wavelengths": 1.58, "electronic_permittivity": 2.49, "refractive_index_at_589_nm": 1.6, "refractive_index_at_589_nm_by_polarisation": {"across c": 1.59, "along c": 1.6}, "birefringence_at_long_wavelengths": 0.005, "birefringence_at_589_nm": 0.005, "abbe_number": 46, "onset_of_direct_absorption_at_1_per_μm_eV": 6.37, "onset_above_band_gap_eV": 0.16, "onset_of_direct_absorption_at_10_per_μm_eV": 7.19, "direct_absorption_at_589_nm_per_μm": 0, "efficiency_of_an_ideal_solar_cell_0.5_μm_thick_by_direct_absorption_percent": 0.0}, "structure": {"cell": {"a": 5.27, "c": 16.097}, "sites": [["Rb", "2a", 0, 0, 0], ["K", "2a", 0, 0, 0.2809], ["Ca", "2a", 0, 0, 0.6395], ["Cl", "2a", 0, 0, 0.4716], ["Cl", "2a", 0, 0, 0.806], ["Cl", "4b", 0, 0.5, 0.1427]], "relaxed_in": "r²SCAN+rVV10", "starting_structure": "a calculated one from the Alexandria database"}, "ground_state": {"method": "r²SCAN+rVV10", "program": "dft", "energy_above_hull_meV_per_atom": 48, "magnetic_order": "none"}, "notes_on_the_results": {"notes": ["Every transition is moved up by 0.73 eV, which makes the least direct gap 6.34 eV, as in HSE06. The band gap in HSE06 is 6.21 eV, and without phonons nothing is absorbed between the two.", "The transition across r²SCAN+rVV10's least direct gap, at Γ, is allowed: its Kane energy 2|p|²/m is 3.17 eV, as a mean over polarisations (4.8 across c and 0.00 along c). That is summed over the 2 transitions within about 0.03 eV of the lowest. Another strong transition lies only 0.09 eV higher, and isn't counted.", "Some polarisation reaches 1 per μm at 6.35 eV, and at 6.43 eV all of them do, a spread of 0.08 eV. By axis, it is first reached at 6.35 eV across c and 6.43 eV along c.", "Up to 13 eV, the mean ε₂, smoothed by 0.1 eV, has peaks of 2.9 at 7.8 eV, 3.0 at 9.0 eV and 3.5 at 10.6 eV."]}, "run_times": {"this_property": ["HSE06 single point with band energies (7 atoms, 32 k-points, bands at 3 k-points): 17 s on 16 vCPUs (Intel Xeon).", "r²SCAN+rVV10 single point with independent-particle optics (7 atoms, 72 k-points, 76 bands, k·p interpolation between the k-points): 29 s on 4 vCPUs (Intel Xeon).", "r²SCAN+rVV10 single point with independent-particle optics (7 atoms, 72 k-points, 1 k-point for the optics, 30 empty bands): 23 s on 4 vCPUs (Intel Xeon).", "Together these used 8.0 vCPU-minutes."]}}